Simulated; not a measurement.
{"formula": "YCo2", "space_group": "Fd-3m", "property": "magnetic moments under pressure", "method": {"name": "r²SCAN, from cells of slightly less and more volume with the shape and atoms relaxed, at 0 K", "program": "dft", "known_error": "In our tests of r²SCAN on three strongly magnetic metals, the net moment's fall with pressure was within 12% of the measured one in two of them, but three times too small in YFe₂, and in 29 crystals whose d ln m/d ln V was 1 or more, another meta-GGA found no magnetic order in half, and typically differed by a factor of two in the rest."}, "notes": ["The remaining notes are on the crystal's structure and ground state.", "r²SCAN puts the magnetic metals Cr, Fe and Co too low in energy beside many of their compounds, so one that has been made can seem unstable, most of all where that element is among its competing phases.", "r²SCAN can give a metal moments that are too large, or that the real one lacks, and can choose the wrong order."], "caution": "Some of these results are doubtful; see the notes after them.", "values": {"log_moment_slope_with_log_volume": 1.31, "hydrostatic_bulk_modulus_GPa": 117}, "structure": {"origin_choice": 2, "cell": {"a": 7.174}, "sites": [["Y", "8a", 0.125, 0.125, 0.125], ["Co", "16d", 0.5, 0.5, 0.5]], "relaxed_in": "r²SCAN", "starting_structure": "a measured one from the Crystallography Open Database"}, "ground_state": {"method": "r²SCAN", "program": "dft", "energy_above_hull_meV_per_atom": 51, "magnetic_order": "ferromagnetic"}, "notes_on_the_results": {"notes": ["With 2% less and more volume (steps of 0.02 in ln V), and the shape and atoms relaxed, in the same magnetic order, the pressure changes by +2.45 and −2.23 GPa, which is a bulk modulus of 117 GPa.", "The integral of the spin density's size, which is 1.32 μB per atom, changes by −2.59% when squeezed and by +2.65% when stretched, so d ln m/d ln V is 1.31. The net moment changes by −0.026 and +0.032 μB per formula unit.", "Its elastic constants didn't settle whether the structure is mechanically stable, and these results are for it with its symmetry kept."]}, "run_times": {"this_property": ["r²SCAN relaxation in a fixed cell, 3 runs (6 atoms, 1,024 k-points, spin-polarised, 1 step): 7 to 8 s each on 16 vCPUs (AMD EPYC), summing to 22 s."]}}